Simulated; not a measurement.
{"material": "amorphous SiO₂/largely crystalline HfO₂ with an oxide layer of 75% Y and 25% Rb", "family": "dipole layers between amorphous silica and largely crystalline hafnia", "design": {"dopant": "Y", "codopant": "Rb", "share": 25}, "added_cations_1e14_per_cm2": {"Rb": 1.81, "Y": 5.44}, "method": "Learned potentials made this structure. NEP89 quenched the two films, and PET-MAD relaxed them, and then, with every mass set to 25 u, melted the middle of the stack at 5000 K, held it at 3200 K for 4.5 ps, cooled it to 1400 K in 9 ps and then to 100 K, and relaxed it. r²SCAN at 500 eV (PAW, Γ point, dipole correction) then relaxed it for up to 12 steps, towards 0.12 eV/Å. Atoms tagged 0 stayed where the potentials put them, and those tagged 2 moved as one body. The undoped stacks' and crystalline oxides' values were calculated beforehand in the DFT code, with the same PAW files. A threshold shift is the vacuum step of a blank, which is the same stack with a layer of HfO₂, less this stack's.", "check_against_measurements": "This method missed its check: for six elements, differences between mean shifts were 0.32 V off, where 0.25 was allowed and predicting no change gives 0.44. That supports a large change's direction, and not its size. The other quantities are unchecked. No measured shift was compared for Rb. Measured with Y alone, in other stacks: −0.14 V for 0.1 nm of its oxide, and −0.22 V for 0.7 nm (Zheng et al., IEEE Transactions on Electron Devices, 2022).", "limits": "There is no silicon channel, gate metal or fixed charge, and the layer was put at the interface by hand. The potentials have no explicit long-range electrostatics. PET-MAD's energies favour large dipoles more than r²SCAN's do, so it probably exaggerates differences between layers. The slab's free faces can set its gap. The melt's height is fixed by an assumed volume for each oxide, which the added thickness mostly repeats.", "note": "This is one small glass. Its step scatters from glass to glass by 0.6 to 1.2 V, depending on the layer, so only the mean of many is a prediction. A state's shares are as the DFT code divides it among the atoms, and another division would give other shares.", "zero_of_the_shifts": "The blank only adds HfO₂ to HfO₂, which should shift nothing, yet its vacuum step lies 0.26 ± 0.05 V from that of the stack with no layer, for an unknown cause. So the zero of these shifts is unsure by about that much, and those from the blank were mostly more negative than the measured ones.", "threshold_shift_of_all_cells_V": {"mean": -1.014, "standard_error": 0.09, "cells": 125, "mean_from_the_stack_with_no_layer": -0.749}, "r2SCAN": {"vacuum_step_hafnia_less_silica_eV": 1.459, "slab_gap_eV": 2.871, "highest_filled_state_shares": {"Si": 0.01, "O": 0.93, "Hf": 0.05, "Y": 0.02, "Rb": 0.0}, "lowest_empty_state_shares": {"Si": 0.27, "O": 0.68, "Hf": 0.0, "Y": 0.01, "Rb": 0.03}, "threshold_shift_V": -3.371, "largest_force_left_eV_per_angstrom": 0.172, "dopants": {"Rb": {"effective_coordination_number": 6.28, "oxygen_bond_angstrom": 2.951, "share_of_its_oxygens_on_Si": 0.79, "share_of_its_oxygens_on_Hf": 0.21}, "Y": {"effective_coordination_number": 4.79, "oxygen_bond_angstrom": 2.226, "share_of_its_oxygens_on_Si": 0.75, "share_of_its_oxygens_on_Hf": 0.29}}, "Si_O_Si_bridges": 39, "oxygens_on_one_Si": 18, "O_O_bonds": 0}, "structure_from_the_learned_potentials": {"cell_angstrom": [10.5, 10.5, 29.0], "elements": "Si Si O O O O Si Si O Si Si Si O O Si O O O O O Si Si Si O Si Si O O Si Si O Si O O O O O Si Si O O O O O O O O O O O Si O Si O O O Si O O O Si O O O O O O O O Si Si O O O O O O O O Hf Hf O Hf Hf O O Hf O O Hf Hf O O O Hf O O O O O O O Hf O O Hf Hf Hf Hf O O Hf Hf O O O Hf Hf O O O O O O Hf O O Hf Hf O O O O Hf O O Hf O O O Hf O Hf O O O Y Y Rb Rb Y O O O O O Y Y O O Y O", "tags": "010100010111011111010101011000001110111100011011101101011010000110011010122222112222222112211212121211111112222112212221112122121212211111221111111111111111111111", "positions_angstrom": [[0.085, 1.847, 6.15], [1.101, 8.229, 9.264], [5.733, 1.923, 8.812], [1.576, 4.032, 14.107], [9.48, 2.924, 5.519], [9.494, 8.159, 6.09], [8.336, 3.964, 6.146], [10.277, 0.568, 13.115], [6.788, 7.422, 5.86], [10.294, 4.653, 10.892], [6.747, 1.881, 10.162], [2.825, 3.053, 13.536], [6.843, 3.628, 5.571], [1.417, 9.186, 16.229], [3.398, 9.543, 10.399], [2.374, 2.885, 11.955], [5.314, 6.096, 11.517], [7.517, 1.267, 15.571], [8.656, 5.58, 6.041], [8.777, 0.036, 13.508], [0.212, 9.227, 6.441], [0.007, 3.615, 13.865], [4.4, 2.756, 8.417], [3.123, 0.417, 9.655], [8.275, 7.118, 6.522], [8.726, 6.948, 9.667], [0.198, 0.714, 11.581], [4.267, 8.167, 5.078], [3.259, 9.254, 5.829], [3.869, 7.798, 8.197], [1.657, 8.867, 5.718], [5.261, 3.991, 5.832], [2.999, 1.692, 14.311], [7.507, 7.518, 10.531], [0.724, 10.06, 13.991], [4.216, 2.88, 5.207], [6.194, 8.686, 12.332], [5.629, 10.219, 12.193], [6.51, 7.197, 11.818], [1.242, 5.313, 10.844], [1.594, 2.156, 5.601], [10.28, 0.24, 5.954], [2.362, 7.375, 8.625], [4.434, 8.407, 9.612], [10.452, 2.012, 13.861], [8.092, 7.309, 8.142], [8.248, 1.738, 9.382], [3.512, 3.387, 9.589], [6.388, 0.436, 10.863], [3.715, 9.208, 7.399], [8.268, 4.323, 16.044], [10.206, 7.597, 9.772], [5.203, 6.975, 5.758], [9.608, 4.095, 15.102], [8.313, 3.641, 7.726], [5.688, 0.652, 13.445], [8.139, 10.415, 15.043], [0.012, 2.103, 7.751], [9.024, 5.442, 10.184], [4.516, 6.73, 7.197], [3.172, 1.799, 5.878], [5.078, 5.465, 5.132], [3.427, 1.845, 7.489], [1.885, 8.873, 10.522], [10.286, 3.333, 9.831], [3.462, 0.288, 5.321], [4.916, 3.97, 7.444], [4.064, 9.842, 11.813], [6.639, 3.119, 11.152], [9.313, 2.744, 8.62], [0.183, 9.111, 15.244], [0.502, 9.185, 8.059], [0.182, 7.814, 18.191], [4.331, 4.295, 22.109], [1.854, 2.54, 23.866], [4.663, 6.045, 23.92], [9.913, 2.538, 23.921], [1.854, 6.042, 23.867], [5.699, 2.526, 20.034], [9.53, 6.216, 18.492], [3.22, 9.542, 22.393], [7.103, 9.543, 23.865], [5.808, 7.791, 23.495], [0.557, 4.287, 23.496], [4.331, 0.793, 22.11], [1.803, 7.792, 21.908], [0.556, 7.788, 23.495], [10.424, 4.327, 18.305], [8.267, 0.743, 18.395], [0.559, 0.788, 23.496], [8.471, 9.541, 22.393], [8.549, 5.829, 16.671], [8.196, 7.951, 18.257], [9.583, 0.789, 22.108], [4.213, 2.612, 18.492], [7.053, 7.788, 21.908], [3.993, 2.332, 16.57], [1.854, 9.54, 23.866], [0.408, 9.611, 19.934], [7.105, 6.043, 23.868], [8.1, 3.405, 17.36], [2.96, 9.506, 20.21], [6.746, 4.254, 19.824], [4.046, 9.858, 16.4], [5.436, 4.384, 18.274], [1.586, 7.84, 19.76], [1.48, 4.308, 19.788], [3.22, 6.044, 22.394], [5.806, 0.791, 23.496], [4.662, 9.541, 23.92], [7.101, 2.54, 23.865], [4.237, 9.482, 18.399], [9.482, 9.582, 18.483], [9.914, 6.039, 23.918], [1.803, 4.291, 21.91], [5.481, 0.793, 18.173], [8.47, 2.538, 22.394], [8.47, 6.039, 22.393], [4.66, 2.544, 23.922], [8.23, 9.512, 20.253], [2.94, 2.555, 20.232], [0.465, 6.1, 20.026], [9.581, 4.287, 22.11], [8.231, 2.699, 20.16], [3.22, 2.543, 22.393], [7.053, 0.79, 21.909], [2.917, 0.761, 18.351], [5.805, 4.292, 23.497], [9.493, 2.449, 18.541], [7.051, 4.292, 21.91], [8.201, 5.903, 20.021], [1.803, 0.793, 21.909], [9.582, 7.79, 22.106], [6.819, 7.816, 19.74], [5.694, 9.513, 19.938], [2.951, 6.065, 20.329], [6.783, 0.754, 19.752], [2.888, 4.4, 18.346], [4.332, 7.793, 22.107], [9.913, 9.538, 23.92], [1.573, 0.822, 19.807], [0.421, 2.525, 20.044], [4.237, 6.031, 18.787], [5.688, 6.038, 20.205], [5.425, 7.661, 18.21], [4.107, 4.092, 13.264], [2.259, 0.721, 16.203], [6.324, 4.365, 12.949], [2.818, 7.035, 15.482], [6.718, 9.78, 8.332], [3.327, 4.817, 11.197], [10.074, 7.714, 14.753], [7.331, 6.409, 12.988], [9.438, 9.926, 16.036], [2.96, 7.674, 18.289], [0.306, 0.926, 18.02], [1.617, 1.741, 10.359], [8.015, 7.2, 14.983], [7.054, 4.518, 14.992], [7.147, 9.138, 15.147], [5.387, 0.93, 15.617], [9.912, 4.192, 12.416]]}, "structure_after_r2SCAN": {"cell_angstrom": [10.5, 10.5, 29.0], "elements": "Si Si O O O O Si Si O Si Si Si O O Si O O O O O Si Si Si O Si Si O O Si Si O Si O O O O O Si Si O O O O O O O O O O O Si O Si O O O Si O O O Si O O O O O O O O Si Si O O O O O O O O Hf Hf O Hf Hf O O Hf O O Hf Hf O O O Hf O O O O O O O Hf O O Hf Hf Hf Hf O O Hf Hf O O O Hf Hf O O O O O O Hf O O Hf Hf O O O O Hf O O Hf O O O Hf O Hf O O O Y Y Rb Rb Y O O O O O Y Y O O Y O", "tags": "010100010111011111010101011000001110111100011011101101011010000110011010122222112222222112211212121211111112222112212221112122121212211111221111111111111111111111", "positions_angstrom": [[0.085, 1.847, 6.15], [1.11, 8.251, 9.288], [5.733, 1.923, 8.812], [1.587, 3.9, 13.924], [9.48, 2.924, 5.519], [9.494, 8.159, 6.09], [8.336, 3.964, 6.146], [10.371, 0.436, 12.457], [6.788, 7.422, 5.86], [10.314, 4.702, 10.819], [6.78, 1.858, 10.128], [2.813, 2.98, 13.249], [6.843, 3.628, 5.571], [1.884, 8.976, 15.275], [3.45, 9.552, 10.39], [2.305, 2.964, 11.684], [5.321, 6.142, 11.518], [8.127, 1.467, 15.14], [8.656, 5.58, 6.041], [8.881, 0.012, 12.984], [0.212, 9.227, 6.441], [0.058, 3.397, 13.61], [4.4, 2.756, 8.417], [3.228, 0.408, 9.603], [8.275, 7.118, 6.522], [8.725, 6.988, 9.684], [0.173, 0.681, 10.909], [4.267, 8.167, 5.078], [3.259, 9.254, 5.829], [3.869, 7.798, 8.197], [1.657, 8.867, 5.718], [5.261, 3.991, 5.832], [2.946, 1.553, 13.861], [7.527, 7.504, 10.595], [0.796, 9.752, 13.069], [4.216, 2.88, 5.207], [6.253, 8.724, 12.363], [5.712, 10.239, 12.096], [6.526, 7.206, 11.899], [1.234, 5.418, 10.752], [1.594, 2.156, 5.601], [10.28, 0.24, 5.954], [2.362, 7.375, 8.625], [4.466, 8.395, 9.591], [10.634, 1.835, 13.267], [8.092, 7.309, 8.142], [8.263, 1.72, 9.335], [3.498, 3.462, 9.507], [6.445, 0.365, 10.718], [3.715, 9.208, 7.399], [8.401, 4.103, 15.785], [10.195, 7.664, 9.797], [5.203, 6.975, 5.758], [9.731, 3.647, 14.949], [8.313, 3.641, 7.726], [5.839, 0.838, 13.198], [8.61, 10.56, 14.621], [0.012, 2.103, 7.751], [9.035, 5.468, 10.116], [4.516, 6.73, 7.197], [3.172, 1.799, 5.878], [5.078, 5.465, 5.132], [3.427, 1.845, 7.489], [1.948, 8.878, 10.511], [10.305, 3.407, 9.745], [3.462, 0.288, 5.321], [4.916, 3.97, 7.444], [4.139, 9.85, 11.785], [6.675, 3.101, 11.097], [9.313, 2.744, 8.62], [0.511, 8.976, 14.489], [0.502, 9.185, 8.059], [0.734, 7.691, 17.579], [4.901, 4.185, 21.504], [2.424, 2.43, 23.261], [5.234, 5.934, 23.315], [10.483, 2.427, 23.316], [2.425, 5.932, 23.262], [6.245, 2.439, 19.449], [10.068, 6.088, 17.913], [3.791, 9.431, 21.788], [7.673, 9.433, 23.26], [6.378, 7.68, 22.89], [1.127, 4.177, 22.891], [4.901, 0.682, 21.504], [2.373, 7.682, 21.303], [1.126, 7.678, 22.89], [10.952, 4.217, 17.676], [8.826, 0.64, 17.808], [1.129, 0.678, 22.891], [9.042, 9.43, 21.788], [8.822, 5.631, 16.239], [8.723, 7.886, 17.492], [10.153, 0.679, 21.503], [4.714, 2.528, 17.915], [7.624, 7.678, 21.303], [4.439, 2.215, 16.002], [2.424, 9.43, 23.261], [0.972, 9.486, 19.341], [7.675, 5.933, 23.263], [8.364, 3.421, 17.283], [3.514, 9.383, 19.634], [7.323, 4.106, 19.164], [4.574, 9.741, 15.906], [5.904, 4.267, 17.688], [2.14, 7.723, 19.186], [2.034, 4.211, 19.198], [3.79, 5.934, 21.789], [6.376, 0.681, 22.891], [5.233, 9.431, 23.315], [7.671, 2.43, 23.26], [4.785, 9.35, 17.852], [10.05, 9.486, 17.897], [10.484, 5.928, 23.313], [2.373, 4.181, 21.305], [6.021, 0.733, 17.644], [9.04, 2.428, 21.789], [9.041, 5.929, 21.788], [5.231, 2.434, 23.316], [8.82, 9.347, 19.614], [3.465, 2.48, 19.619], [1.005, 5.985, 19.418], [10.151, 4.177, 21.504], [8.8, 2.512, 19.629], [3.791, 2.433, 21.788], [7.623, 0.68, 21.304], [3.475, 0.622, 17.82], [6.376, 4.182, 22.892], [10.051, 2.336, 17.999], [7.621, 4.182, 21.305], [8.773, 5.876, 19.432], [2.374, 0.683, 21.304], [10.152, 7.68, 21.501], [7.398, 7.7, 19.116], [6.281, 9.392, 19.331], [3.507, 5.953, 19.717], [7.348, 0.672, 19.183], [3.374, 4.344, 17.714], [4.902, 7.683, 21.502], [10.483, 9.428, 23.315], [2.122, 0.699, 19.238], [0.957, 2.415, 19.444], [4.802, 5.937, 18.18], [6.272, 5.937, 19.553], [6.023, 7.541, 17.548], [4.075, 4.053, 13.059], [2.751, 0.46, 15.7], [6.307, 4.305, 12.91], [2.334, 6.258, 15.389], [6.697, 9.792, 8.25], [3.325, 4.929, 11.106], [10.161, 7.611, 14.362], [7.26, 6.43, 13.132], [9.983, 9.977, 15.395], [3.51, 7.591, 17.709], [0.859, 0.777, 17.436], [1.701, 1.834, 10.003], [8.138, 7.398, 15.082], [7.098, 4.127, 14.861], [7.476, 9.455, 14.99], [6.004, 0.858, 15.354], [9.908, 4.199, 12.311]]}, "run_times": ["melt and quench of 2 cells with the learned potential PET-MAD, 64 runs (162 atoms): 2,376 to 4,956 s each on 4 vCPUs (AMD EPYC, Intel Xeon).", "r²SCAN relaxation, 126 runs (162 atoms): 130 to 880 s each on 16 vCPUs (AMD EPYC, Intel Xeon).", "HSE06 single point, 4 runs (162 atoms): 788 to 1,684 s each on 16 vCPUs (Intel Xeon)."]}